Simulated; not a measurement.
{"formula": "Ti3Fe4Ga", "space_group": "P4/mmm", "property": "magnetic ground state among collinear orders", "method": {"name": "r²SCAN", "program": "dft", "known_error": "On metals of V to Ni other than oxides and halides in our tests, it told rightly whether a magnet has a net moment or is an antiferromagnet in 82 of 96, made strong magnets' net moments 14% too large on average, and gave moments to 13 of 22 that have no magnetic order. Its competing phases and elements may have used any of our builds. Put on one zero, their energies agreed within 0.13 meV per atom in nine of ten, but about one magnetic run in fifty ended in another state."}, "notes": ["The moments are spins alone, and a site's is that within a sphere whose radius is about 0.4 of its atom's shortest bond.", "A label such as Ti1 counts that element's sites, in the structure's order.", "Moments that are too large can reverse the polarisation's sign, as they do in iron.", "r²SCAN puts the magnetic metals Cr, Fe and Co too low in energy beside many of their compounds, so one that has been made can seem unstable, most of all where that element is among its competing phases.", "In our tests r²SCAN made most magnetic metals' net moments too large, a few by over half. A weak moment can be several times too large, and even a large one may not be real."], "caution": "Some of these results are doubtful; see the notes after them.", "structure": {"cell": {"a": 3.063, "c": 11.459}, "sites": [["Ti", "1a", 0, 0, 0], ["Ti", "2g", 0, 0, 0.2576], ["Fe", "2h", 0.5, 0.5, 0.1298], ["Fe", "2h", 0.5, 0.5, 0.3865], ["Ga", "1b", 0, 0, 0.5]], "relaxed_in": "r²SCAN", "starting_structure": "a calculated one from the Alexandria database"}, "values": {"magnetic_order": "ferrimagnetic", "kind_of_order_is_decided_in_this_method": true, "net_moment_μB_per_formula_unit": 4.18, "magnetisation_T": 0.45, "site_moments_μB": {"Ti1": -0.93, "Ti2": -0.91, "Fe1": 2.07, "Fe2": 2.25, "Ga": -0.09}, "spin_polarisation_at_fermi_level_percent": -3, "list_of_orders": [{"order": "the ground state's order (spins opposed in none of the Fe2–Fe2 pairs at 2.59 Å, all of the Fe1–Ti2 pairs at 2.61 Å, all of the Fe1–Ti1 pairs at 2.62 Å and none of the Fe1–Fe2 pairs at 2.94 Å)", "energy_meV_per_magnetic_atom": 0}, {"order": "spins opposed in all of the Fe2–Fe2 pairs at 2.59 Å, all of the Fe1–Ti2 pairs at 2.61 Å, all of the Fe1–Ti1 pairs at 2.62 Å and none of the Fe1–Fe2 pairs at 2.94 Å", "energy_meV_per_magnetic_atom": 23}, {"order": "spins opposed in all of the Fe2–Fe2 pairs at 2.59 Å, all of the Fe1–Ti2 pairs at 2.61 Å, all of the Fe1–Ti1 pairs at 2.62 Å and half of the Fe1–Fe2 pairs at 2.94 Å (0.9 μB on only 2/3 of the Ti)", "energy_meV_per_magnetic_atom": 52}]}, "ground_state": {"method": "r²SCAN", "program": "dft", "energy_above_hull_meV_per_atom": 127}, "notes_on_the_results": {"notes": ["By their coarse meshes of k-points, the list's energies can be several meV off.", "The polarisation is averaged over about 0.1 eV, and is negative since it favours the minority spin.", "This is the lowest state found from 61 collinear starts. The list's distances and energies, per Fe, are from rougher runs with fewer k-points, on the structure relaxed from parallel spins. Some spins of a parallel start turned over by themselves, so there is no relaxed parallel state to compare with. The list leaves out further states, from +64 up."]}}